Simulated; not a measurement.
{"formula": "C18H12N2NiO4", "space_group": "C2/m", "property": "electric field gradients and quadrupole couplings", "method": {"name": "r²SCAN+rVV10", "program": "our DFT code", "known_error": "In our tests on 74 crystals, none a known magnet or with a U, 83 quadrupole couplings lay typically 10% from the measured ones, but small ones can be far off, and in four salts with nearly degenerate d orbitals Fe's Mössbauer splittings were mostly 1.6 to 3 times too large."}, "notes": ["The gradients are for atoms at rest. Vzz is the tensor's principal value of largest size. A coupling is the size of eQVzz/h, for the isotope's tabulated quadrupole moment Q (Stone, IAEA, INDC(NDS)-0833, 2021). A site's number counts its element's sites in the structure's order.", "The gradient at Ni is less sure than the known error says. In our repeats of gradients over 0.3 × 10²¹ V/m² that passed our other checks, our DFT code's and VASP's sizes differed by over a quarter at 17 of 48 sites of Ni and 12 of 44 of Ir, against 4% of all others.", "The gradients are those of the magnetic state, whose order, uneven filling of the orbitals or slight distortion can give a site a gradient or an asymmetry that the structure's symmetry forbids. Where it makes a site's atoms differ, the largest is given. An NQR line leaves out the hyperfine field of that order, which would split it.", "Our tests had no ²H, and no ¹⁴N in a molecule. Where water or a CH₃, NH₃ or NH₄ group turns, a measured coupling is an average, and can be far smaller.", "The remaining notes are on the crystal's structure and ground state.", "Without a U, the gap in r²SCAN+rVV10 of a compound with moments on an open d shell can be several times too narrow.", "r²SCAN+rVV10 can choose the wrong magnetic order, or give one to a crystal that really has none."], "structure": {"cell": {"a": 15.401, "b": 10.169, "c": 11.12, "beta": 115.2}, "sites": [["N", "4i", 0.1209, 0, 0.3369], ["N", "4i", 0.1565, 0, 0.9926], ["H", "4i", 0.3649, 0, 0.5652], ["H", "4i", 0.4672, 0, 0.2612], ["H", "8j", 0.1334, 0.3765, 0.1736], ["H", "8j", 0.1213, 0.2018, 0.3454], ["H", "8j", 0.142, 0.2126, 0.5778], ["H", "8j", 0.1617, 0.202, 0.9862], ["H", "8j", 0.1598, 0.2126, 0.7649], ["Ni", "4i", 0.1324, 0, 0.1594], ["C", "4g", 0, 0.2166, 0], ["C", "4g", 0, 0.3634, 0], ["C", "4i", 0.1432, 0, 0.6006], ["C", "4i", 0.153, 0, 0.7386], ["C", "4i", 0.3048, 0, 0.3017], ["C", "4i", 0.4062, 0, 0.4032], ["C", "4i", 0.4244, 0, 0.5373], ["C", "4i", 0.4817, 0, 0.3657], ["C", "8j", 0.0754, 0.4319, 0.0985], ["C", "8j", 0.1261, 0.1129, 0.4016], ["C", "8j", 0.1371, 0.1174, 0.5317], ["C", "8j", 0.1591, 0.1125, 0.9318], ["C", "8j", 0.1573, 0.1173, 0.8067], ["O", "8j", 0.0522, 0.1613, 0.1081], ["O", "8j", 0.2378, 0.3916, 0.7382]], "relaxed_in": "r²SCAN+rVV10", "starting_structure": "a measured one from the Crystallography Open Database"}, "values": {"sites": {"N1": {"Vzz_1e21_V_per_m2": -7.15, "asymmetry": 0.24, "Vzz_axis": "at 59° to its shortest bond (to C)", "isotope": "14N", "quadrupole_coupling_size_MHz": 3.53, "highest_NQR_line_MHz": 2.86}, "N2": {"Vzz_1e21_V_per_m2": -6.92, "asymmetry": 0.22, "Vzz_axis": "along c", "isotope": "14N", "quadrupole_coupling_size_MHz": 3.42, "highest_NQR_line_MHz": 2.75}, "H1": {"Vzz_1e21_V_per_m2": 2.85, "asymmetry": 0.07, "isotope": "2H", "quadrupole_coupling_size_MHz": 0.197, "highest_NQR_line_MHz": 0.151}, "H2": {"Vzz_1e21_V_per_m2": 2.85, "asymmetry": 0.07, "isotope": "2H", "quadrupole_coupling_size_MHz": 0.197, "highest_NQR_line_MHz": 0.151}, "H3": {"Vzz_1e21_V_per_m2": 2.85, "asymmetry": 0.04, "isotope": "2H", "quadrupole_coupling_size_MHz": 0.197, "highest_NQR_line_MHz": 0.15}, "H4": {"Vzz_1e21_V_per_m2": 2.81, "asymmetry": 0.07, "isotope": "2H", "quadrupole_coupling_size_MHz": 0.194, "highest_NQR_line_MHz": 0.149}, "H5": {"Vzz_1e21_V_per_m2": 2.8, "asymmetry": 0.08, "isotope": "2H", "quadrupole_coupling_size_MHz": 0.194, "highest_NQR_line_MHz": 0.149}, "H6": {"Vzz_1e21_V_per_m2": 2.81, "asymmetry": 0.06, "isotope": "2H", "quadrupole_coupling_size_MHz": 0.194, "highest_NQR_line_MHz": 0.149}, "H7": {"Vzz_1e21_V_per_m2": 2.74, "asymmetry": 0.09, "isotope": "2H", "quadrupole_coupling_size_MHz": 0.19, "highest_NQR_line_MHz": 0.146}, "Ni": {"Vzz_1e21_V_per_m2": -4.7, "asymmetry": 0.27, "isotope": "61Ni", "quadrupole_coupling_size_MHz": 18.4, "highest_NQR_line_MHz": 9.32}, "C1": {"Vzz_1e21_V_per_m2": 3.42, "asymmetry": 0.41}, "C2": {"Vzz_1e21_V_per_m2": 2.8, "asymmetry": 0.32}, "C3": {"Vzz_1e21_V_per_m2": 3.35, "asymmetry": 0.34}, "C4": {"Vzz_1e21_V_per_m2": 3.31, "asymmetry": 0.37}, "C5": {"Vzz_1e21_V_per_m2": 3.69, "asymmetry": 0.31}, "C6": {"Vzz_1e21_V_per_m2": 2.57, "asymmetry": 0.26}, "C7": {"Vzz_1e21_V_per_m2": 2.65, "asymmetry": 0.17}, "C8": {"Vzz_1e21_V_per_m2": 2.78, "asymmetry": 0.1}, "C9": {"Vzz_1e21_V_per_m2": 3.24, "asymmetry": 0.09}, "C10": {"Vzz_1e21_V_per_m2": 3.17, "asymmetry": 0.78}, "C11": {"Vzz_1e21_V_per_m2": 2.98, "asymmetry": 0.11}, "C12": {"Vzz_1e21_V_per_m2": 2.93, "asymmetry": 0.79}, "C13": {"Vzz_1e21_V_per_m2": 3.09, "asymmetry": 0.15}, "O1": {"Vzz_1e21_V_per_m2": -12.5, "asymmetry": 0.69, "isotope": "17O", "quadrupole_coupling_size_MHz": 7.77, "highest_NQR_line_MHz": 2.16}, "O2": {"Vzz_1e21_V_per_m2": -9.91, "asymmetry": 0.71, "isotope": "17O", "quadrupole_coupling_size_MHz": 6.13, "highest_NQR_line_MHz": 1.7}}}, "ground_state": {"method": "r²SCAN+rVV10", "program": "our DFT code", "energy_above_hull_meV_per_atom": 198, "magnetic_order": "antiferromagnetic"}, "notes_on_the_results": {"notes": ["By Löwdin's projections, N1's p orbital along the axis of Vzz holds 1.56 electrons, and the two across it 1.18 each on average; N2's p orbital along the axis of Vzz holds 1.55 electrons, and the two across it 1.19 each on average. These counts move charge from anions to cations, so they compare only between sites with like neighbours, and to about 0.03 electron. In our tests such counts followed large changes of a gradient, but not always those of about 10%.", "The remaining notes are on the crystal's structure and ground state.", "Its volume ends 5% smaller and its cell's a ends 7% shorter than in the measured structure from which it began."]}, "run_times": {"this_property": ["Our DFT code, r²SCAN+rVV10 single point with electric field gradients (148 atoms, 24 k-points, spin-polarised): 5.9 min on 16 vCPUs (AMD EPYC).", "Our DFT code, r²SCAN+rVV10 single point (148 atoms, 24 k-points, spin-polarised): 11 min on 16 vCPUs (AMD EPYC).", "Together these used 4.5 vCPU-hours."]}}